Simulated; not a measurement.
{"material": "amorphous Al₉₀Ti₁₀ oxide", "family": "amorphous high-κ oxides", "design": {"base": "Al", "second": "Ti", "second_percent": 10, "third": null, "third_percent": 0, "fourth": null, "fourth_percent": 0, "nitrogen": 0}, "nominal_atomic_percent": {"Al": 35.29, "O": 60.78, "Ti": 3.92}, "method": "One cell of this glass, which learned potentials quenched from the melt and DFT then relaxed. One cell's values scatter about the glass's. Springs kept the hot anions from pairing. So fast a quench leaves more disorder than a real glass has, and the composition may really crystallise or unmix. VASP then calculated the cells in r²SCAN+rVV10 at one k-point, without spin. A cell counts as relaxed if no force is over 0.15 eV/Å. A learned potential proposes how the ions follow a strain or a field, and directions in which it slides are pinned. That can leave one cell's modulus a fifth too high. The moduli are Voigt's averages, an upper bound. Neighbours are counted within 1.32 times the cation's usual distance to its three nearest anions, and their means are over the cations. The mean bond length averages each kind of bond's median. The formation energy is from the elements' crystals and molecules, whose runs had their own cutoff and k-meshes, with no correction. The electrons' responses are plain r²SCAN's. The spectrum is of independent electrons on a finer mesh, with the empty bands raised by HSE06's shift. Tauc's line is fitted where α is 30,000 to 200,000 per cm, and no gap is given where it ends well below the cells' lowest transitions. The index is at 633 nm, from ε∞ in a finite field, with that spectrum's dispersion.", "check_against_measurements": {"summary": "Against measurements on dense films and bulk glasses of oxides and oxynitrides, this method's mean error, and its root-mean-square error in a change, were: density 1% low and 5% (45 cases); Young's modulus 18% low and 21% (29 cases); index 1% high and 3% (34 cases); dielectric constant κ 3% low and 37% (76 cases); Tauc gap 13% low and 23% (31 cases, and 1 with no value). Over amorphous materials of all sorts, they were 1% high and 2% for 50 bond lengths, and 1% high and 13% for 53 coordination numbers. No formation energy or thermal conductivity was compared.", "properties": {"density": {"bar": "met", "least_change_taken_as_resolved": "12%"}, "Young's modulus": {"bar": "missed, with an error in a change of 21% (23% among films), against a bar of 11% and 64% for predicting no change", "least_change_taken_as_resolved": "26%"}, "refractive index": {"bar": "missed, with an error in a change of 4.1% among films, against a bar of 3.5% and 19% for predicting no change", "least_change_taken_as_resolved": "7%"}, "dielectric constant κ": {"bar": "missed, with an error in a change of 37% (45% among films), against a bar of 15% and 90% for predicting no change", "least_change_taken_as_resolved": "57%"}, "Tauc gap": {"bar": "missed, with an error in a change of 23%, against a bar of 9% and 39% for predicting no change", "least_change_taken_as_resolved": "26%"}, "mean bond length": {"bar": "missed, with an error in a change of 2.7% among films, against a bar of 2% and 22% for predicting no change", "least_change_taken_as_resolved": "4%"}, "mean coordination number": {"bar": "missed, with an error in a change of 13% (15% among films), against a bar of 10% and 69% for predicting no change", "least_change_taken_as_resolved": "17%"}}}, "atoms_in_the_cell": {"Al": 36, "O": 62, "Ti": 4}, "density_g_per_cm3": 3.304, "youngs_modulus_gpa": 154.551, "mean_coordination": 4.925, "mean_bond_length_angstrom": 1.84, "formation_energy_ev_per_atom": -3.222, "static_dielectric_constant": 10.199, "refractive_index": 1.76, "tauc_gap_ev": 3.851, "bulk_modulus_gpa": 110.948, "shear_modulus_gpa": 60.951, "electronic_dielectric_constant": 3.031, "hse06_gap_between_levels_at_gamma_ev": 4.345, "failures": [], "structure_from_the_learned_potential": {"cubic_cell_side_angstrom": 10.276, "positions_angstrom": {"Al": [[7.564, 1.472, 6.644], [10.069, 3.401, 2.912], [0.08, 6.516, 1.711], [9.621, 0.985, 4.601], [3.681, 2.033, 0.288], [9.499, 0.514, 9.316], [0.363, 9.168, 1.581], [6.724, 4.009, 6.822], [2.918, 9.223, 0.241], [7.738, 7.772, 5.113], [0.626, 8.076, 4.54], [2.248, 9.267, 6.385], [8.578, 5.457, 8.934], [3.111, 2.807, 3.042], [5.748, 5.687, 8.591], [0.781, 6.283, 6.608], [3.052, 10.256, 3.244], [5.926, 8.605, 10.27], [8.877, 1.556, 1.469], [2.067, 1.568, 8.52], [7.25, 5.723, 1.172], [1.969, 2.045, 5.787], [5.765, 1.224, 1.962], [9.531, 9.311, 6.939], [1.899, 5.275, 3.562], [0.148, 3.368, 9.863], [6.979, 3.161, 3.529], [3.499, 7.104, 8.202], [9.911, 3.372, 6.872], [2.92, 4.071, 7.757], [0.599, 7.784, 9.031], [5.803, 5.638, 3.88], [4.361, 4.344, 5.5], [6.26, 8.861, 7.318], [5.921, 8.476, 2.476], [9.081, 5.41, 4.581]], "O": [[6.425, 2.397, 7.834], [3.729, 4.379, 3.778], [6.489, 4.726, 2.489], [3.299, 2.835, 8.996], [5.038, 7.106, 3.219], [1.398, 4.625, 9.955], [5.844, 8.301, 5.613], [7.266, 8.926, 3.738], [10.174, 4.872, 5.96], [6.722, 7.439, 1.145], [7.317, 5.515, 7.547], [9.544, 0.003, 0.844], [3.205, 3.263, 6.135], [2.385, 5.797, 7.446], [7.341, 2.101, 2.119], [0.573, 1.665, 9.473], [10.124, 9.694, 5.221], [8.195, 3.118, 6.412], [7.392, 6.151, 4.514], [3.601, 8.244, 6.758], [0.442, 7.78, 0.485], [4.359, 8.459, 0.709], [2.064, 9.63, 1.806], [8.987, 5.831, 0.689], [9.477, 7.14, 5.148], [0.05, 8.041, 2.863], [2.37, 9.037, 4.578], [2.686, 1.438, 4.236], [6.109, 0.278, 6.492], [6.372, 9.752, 8.953], [5.729, 1.625, 3.773], [2.03, 6.047, 1.911], [10.211, 5.382, 3.117], [4.951, 4.564, 7.364], [2.378, 8.121, 9.161], [10.1, 9.289, 8.653], [6.266, 9.911, 1.394], [9.341, 3.889, 8.614], [9.753, 3.137, 1.18], [7.905, 0.977, 4.95], [3.316, 3.512, 1.292], [5.465, 7.511, 8.433], [3.844, 1.302, 2.051], [6.063, 3.946, 5.036], [5.446, 1.978, 0.282], [4.61, 6.084, 5.336], [9.889, 1.498, 2.986], [0.914, 8.157, 6.764], [8.833, 0.671, 7.557], [2.2, 0.638, 6.966], [1.498, 3.537, 3.316], [0.22, 2.142, 5.575], [8.614, 3.744, 3.903], [8.162, 1.563, 9.962], [7.959, 8.502, 6.771], [6.862, 5.17, 9.849], [2.989, 0.547, 9.762], [1.756, 6.541, 4.815], [4.673, 9.499, 3.642], [4.013, 5.771, 9.477], [1.331, 3.061, 7.551], [9.997, 6.47, 8.258]], "Ti": [[4.193, 7.784, 4.881], [6.537, 1.351, 9.283], [6.251, 0.012, 4.657], [2.84, 5.104, 0.534]]}}, "structure_relaxed_by_dft": {"cubic_cell_side_angstrom": 10.27, "positions_angstrom": {"Al": [[7.557, 1.479, 6.639], [10.067, 3.404, 2.912], [0.087, 6.514, 1.712], [9.614, 0.986, 4.598], [3.679, 2.033, 0.291], [9.488, 0.513, 9.305], [0.353, 9.169, 1.594], [6.72, 4.016, 6.808], [2.906, 9.211, 0.242], [7.729, 7.756, 5.128], [0.623, 8.071, 4.55], [2.248, 9.263, 6.388], [8.575, 5.456, 8.927], [3.104, 2.802, 3.044], [5.748, 5.682, 8.588], [0.777, 6.279, 6.606], [3.046, 10.25, 3.243], [5.919, 8.605, 0.004], [8.871, 1.558, 1.463], [2.069, 1.57, 8.516], [7.255, 5.716, 1.169], [1.966, 2.05, 5.788], [5.765, 1.227, 1.96], [9.529, 9.303, 6.937], [1.906, 5.276, 3.557], [0.146, 3.371, 9.851], [6.982, 3.158, 3.526], [3.499, 7.096, 8.192], [9.906, 3.371, 6.866], [2.93, 4.073, 7.748], [0.6, 7.774, 9.029], [5.8, 5.627, 3.873], [4.359, 4.345, 5.491], [6.251, 8.849, 7.32], [5.932, 8.469, 2.478], [9.077, 5.403, 4.58]], "O": [[6.412, 2.402, 7.822], [3.738, 4.379, 3.763], [6.488, 4.717, 2.482], [3.304, 2.836, 8.99], [5.053, 7.108, 3.225], [1.395, 4.629, 9.93], [5.848, 8.288, 5.615], [7.26, 8.917, 3.75], [10.171, 4.869, 5.954], [6.725, 7.434, 1.141], [7.314, 5.518, 7.541], [9.53, 0.004, 0.837], [3.211, 3.258, 6.123], [2.383, 5.794, 7.437], [7.341, 2.094, 2.123], [0.568, 1.669, 9.46], [10.109, 9.688, 5.222], [8.189, 3.119, 6.408], [7.39, 6.143, 4.503], [3.604, 8.236, 6.75], [0.451, 7.784, 0.49], [4.347, 8.445, 0.705], [2.058, 9.632, 1.811], [8.991, 5.828, 0.685], [9.468, 7.131, 5.155], [0.05, 8.033, 2.869], [2.366, 9.035, 4.579], [2.671, 1.435, 4.232], [6.106, 0.277, 6.49], [6.381, 9.736, 8.952], [5.724, 1.627, 3.777], [2.018, 6.036, 1.899], [10.204, 5.379, 3.117], [4.944, 4.571, 7.35], [2.375, 8.115, 9.146], [10.104, 9.284, 8.646], [6.255, 9.901, 1.403], [9.335, 3.886, 8.599], [9.758, 3.137, 1.177], [7.898, 0.974, 4.951], [3.275, 3.5, 1.291], [5.457, 7.502, 8.418], [3.849, 1.305, 2.057], [6.064, 3.946, 5.028], [5.448, 1.973, 0.282], [4.608, 6.083, 5.316], [9.882, 1.494, 2.981], [0.913, 8.148, 6.747], [8.819, 0.668, 7.557], [2.198, 0.64, 6.965], [1.495, 3.537, 3.335], [0.214, 2.137, 5.576], [8.615, 3.736, 3.905], [8.149, 1.57, 9.953], [7.954, 8.494, 6.779], [6.861, 5.159, 9.844], [2.98, 0.547, 9.764], [1.758, 6.541, 4.808], [4.662, 9.481, 3.644], [4.013, 5.76, 9.461], [1.339, 3.059, 7.536], [9.986, 6.468, 8.252]], "Ti": [[4.182, 7.785, 4.871], [6.529, 1.35, 9.265], [6.248, 0.013, 4.658], [2.835, 5.102, 0.522]]}}, "run_times": ["melt and quench on the learned potential PET-MAD-S 1.6 (with VASP's single points, to correct its pressure), 6 runs (102 atoms): 6,731 to 7,013 s each on 4 vCPUs (AMD EPYC).", "r²SCAN+rVV10 relaxation in VASP, 6 runs (102 atoms): 278 to 685 s each on 16 vCPUs (AMD EPYC, Intel Xeon).", "r²SCAN response to a field in VASP, 4 runs (102 atoms): 562 to 1,607 s each on 16 vCPUs (AMD EPYC, Intel Xeon).", "r²SCAN+rVV10 force constants in VASP, 4 runs (102 atoms): 530 to 889 s each on 16 vCPUs (AMD EPYC).", "r²SCAN+rVV10 elastic constants in VASP, 6 runs (102 atoms): 669 to 1,387 s each on 16 vCPUs (AMD EPYC, Intel Xeon).", "HSE06 levels in VASP, 4 runs (102 atoms): 105 to 426 s each on 16 vCPUs (AMD EPYC, Intel Xeon).", "r²SCAN optical spectrum in VASP, 4 runs (102 atoms): 461 to 721 s each on 16 vCPUs (AMD EPYC, Intel Xeon)."]}